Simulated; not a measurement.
{"formula": "SrRh12Si6", "space_group": "R-3m", "property": "relaxed structure and formation energy", "method": {"name": "r²SCAN", "program": "dft", "known_error": "On alloys and other crystals with few anions or none in our tests, it missed measured formation enthalpies by 0.05 eV per atom and volumes by 1.5% on average. Its competing phases and elements may have used any of our builds. Put on one zero, their energies agreed within 0.13 meV per atom in nine of ten, but about one magnetic run in fifty ended in another state."}, "notes": ["A learned potential took the relaxation's first steps, and DFT finished it. No distortion of lower symmetry was looked for, except any that an order of spins or orbitals brings, so the crystal may be unstable against one.", "The hull is built from a list of measured and predicted phases of these elements, in the same method. Most of those were relaxed by a learned potential and then loosely by DFT, which in a few left the potential's cell as it was.", "In our tests the cohesive energies of 22 transition metals missed by 0.4 eV per atom on average, and a compound carries its elements' errors in proportion.", "The states at the Fermi level are averaged over about 0.1 eV.", "A label such as Rh1 counts that element's sites, in the structure's order.", "The formation energy is relative to fcc Sr (ferromagnetic in r²SCAN, unlike the real metal; the moments lower that metal by about 8 meV per Sr atom), fcc Rh and diamond Si.", "Our list of phases has no other structure of this formula, so none was compared."], "structure": {"cell": {"a": 11.003, "c": 8.265}, "sites": [["Sr", "3a", 0, 0, 0], ["Rh", "18g", 0.3678, 0, 0.5], ["Rh", "18h", 0.0864, 0.9136, 0.3606], ["Si", "18h", 0.1455, 0.8545, 0.6123]], "relaxed_in": "r²SCAN", "before_relaxation": {"source": "a calculated one from the Alexandria database", "space_group": "R-3m", "cell": {"a": 11.086, "c": 8.338}, "sites": [["Sr", "3a", 0, 0, 0], ["Rh", "18g", 0.3684, 0, 0.5], ["Rh", "18h", 0.0863, 0.9137, 0.3592], ["Si", "18h", 0.1458, 0.8542, 0.6112]]}}, "values": {"formation_energy_eV_per_atom": -0.764, "energy_above_hull_meV_per_atom": 15, "cohesive_energy_eV_per_atom": 5.77, "band_gap_eV": 0.0, "states_at_fermi_level_per_eV_per_atom": 0.5, "unenhanced_sommerfeld_coefficient_mJ_per_K2_per_mol_of_atoms": 1.17, "density_g_per_cm3": 8.57, "volume_Å3_per_atom": 15.2, "magnetic_order": "none", "dimensions_of_bonding": 3, "is_polar": false, "nearest_neighbours_Å": {"Rh–Si": 2.34, "Sr–Rh": 3.4}, "neighbours": {"Sr": "18 Rh (6 at 3.40 and 12 at 3.76 Å) and 6 Si at 3.61 Å [6 more Si at 4.24 Å]", "Rh1": "4 Si (2 at 2.34 and 2 at 2.37 Å), 7 Rh at 2.83 to 2.98 Å and 2 Sr at 3.76 Å", "Rh2": "3 Si (1 at 2.37 and 2 at 2.43 Å), 9 Rh at 2.83 to 3.09 Å and 1 Sr at 3.40 Å [1 more Si at 3.18 Å]", "Si": "7 Rh (2 at 2.34, 3 at 2.37 and 2 at 2.43 Å), 2 Si at 3.34 Å and 1 Sr at 3.61 Å [1 more Rh at 3.18 Å]"}, "lowest_mixture_of_other_formulas": [{"formula": "Sr2Rh12Si7", "space_group": "P-6", "share_of_atoms": 0.553, "formation_energy_eV_per_atom": -0.875, "structure_is_from": "Alexandria"}, {"formula": "Rh2Si", "space_group": "Pnma", "share_of_atoms": 0.395, "formation_energy_eV_per_atom": -0.748, "structure_is_from": "the Materials Project"}, {"formula": "Rh", "share_of_atoms": 0.053}], "energy_above_that_mixture_meV_per_atom": 15}, "notes_on_the_results": {"notes": ["The relaxed crystal is itself among the listed phases, one from Alexandria.", "No lower state came from starting with parallel or opposed spins."]}, "run_times": {"relaxation_and_ground_state": ["The learned potential PET-MAD, first guess at the structure, which DFT may not use (19 atoms): 13 s on 4 vCPUs (Intel Xeon).", "r²SCAN single point, 3 runs (19 atoms): from 12 s (5×5×5 k-mesh, light settings) to 22 s (54 k-points, spin-polarised) on 4 vCPUs (AMD EPYC), summing to 51 s.", "r²SCAN single point, 9 runs: from 8 s (19 atoms, 5×5×5 k-mesh, spin-polarised, light settings) to 24 s (38 atoms, 80 k-points, spin-polarised, light settings) on 16 vCPUs (AMD EPYC), summing to 2.2 min.", "r²SCAN relaxation (19 atoms, 175 k-points, 6 steps): 15 s on 16 vCPUs (AMD EPYC).", "r²SCAN single point with band energies (19 atoms, 180 k-points, bands at 94 k-points): 21 s on 16 vCPUs (AMD EPYC).", "Together these used 49 vCPU-minutes."]}}